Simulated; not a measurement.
{"formula": "Sr2ZnAl7", "space_group": "P-4m2", "property": "orbital make-up of the electronic states", "method": {"name": "r²SCAN, with Löwdin's projections of the states", "program": "our DFT code", "known_error": "In our tests on 61 crystals, our DFT code and VASP agreed within 0.05 eV on a centre and 1 point on a share nine times in ten, but another choice of orbitals often changes a share by 10 to 60% of itself, and typically moves a centre by 0.1 eV, or by 0.3 for an early metal's d and 0.7 for a metal's p."}, "notes": ["Our DFT code projects the states on free atoms' orbitals, made orthogonal by Löwdin's method, and our own script averages over energy, so counts and shares are approximate.", "A shell's centre is the mean energy of the middle 80% of its filled states, over all its element's atoms, and its marks are the means around their 10% and 90% points. Its count includes its share of the bonds, so a formally empty shell has one too.", "In our tests against measurement (in arXiv:1505.05245 and arXiv:2007.11150), r²SCAN put the d states of Zn and Cd 1.6 to 3.2 eV too high.", "Energies are from the Fermi level, and states are counted down to −17 eV. A shell may have gaps between its marks, so its centre is a mean and needn't be a level. Weight in a distant band can pull a mark far out, and the centre too.", "Densities of states are of both spins, and are converged to about 5%, except beside narrow peaks and in dips. Those at the Fermi level are averaged over about 0.1 eV, so beside a steep edge they take in its tail.", "The rest of the states lies in shells that aren't named, such as most elements' outer s, or in no orbital, as between the atoms. Most metals' empty p shells aren't projected on, so their neighbours' counts and shares take in part of that weight.", "The empty d shell of Sr is projected on for the shares, and not for the counts.", "The d shell of Sr is wide enough to take in part of the neighbours' states, so its weight at the Fermi level can be too high."], "values": {"filled_shells": {"Zn 3d": {"electrons_per_atom": 10.0, "centre_eV": -7.56, "lower_mark_eV": -7.7, "upper_mark_eV": -7.3}, "Al 3p": {"electrons_per_atom": 2.5, "centre_eV": -2.96, "lower_mark_eV": -6.8, "upper_mark_eV": -0.8}}, "states_at_the_fermi_level_per_eV_per_atom": 0.21, "mean_states_per_eV_per_atom_in_ranges_from_the_fermi_level": {"−1.5 to 0 eV": 0.37, "−0.3 to 0 eV": 0.2, "0 to 0.3 eV": 0.24, "0 to 1.5 eV": 0.36}, "shares_at_the_fermi_level_percent": {"Al 3p": 59, "Sr 4d": 18, "the rest": 23}, "states_at_the_fermi_level_per_eV_per_atom_of_its_element": {"Sr 4d": 0.19, "Zn 3d": 0.009, "Al 3p": 0.18}}, "structure": {"cell": {"a": 4.402, "c": 11.268}, "sites": [["Sr", "2g", 0, 0.5, 0.2465], ["Zn", "1a", 0, 0, 0], ["Al", "1b", 0.5, 0.5, 0], ["Al", "1c", 0.5, 0.5, 0.5], ["Al", "1d", 0, 0, 0.5], ["Al", "2g", 0, 0.5, 0.6367], ["Al", "2g", 0, 0.5, 0.8697]], "relaxed_in": "r²SCAN", "starting_structure": "a calculated one from the Alexandria database"}, "ground_state": {"method": "r²SCAN", "program": "our DFT code", "energy_above_hull_meV_per_atom": 18, "magnetic_order": "none"}, "notes_on_the_results": {"notes": ["Within 1.5 eV of the Fermi level the density of states, per eV and atom and averaged over about 0.1 eV, is highest (0.55) at −1.45 eV. Within 1.5 eV of the Fermi level it is lowest (0.20) at +0.35 eV."]}, "run_times": {"this_property": ["Our DFT code, r²SCAN single point with density of states, 2 runs (10 atoms, 256 k-points, 1,350-point k-mesh for the density of states): 20 s each on 16 vCPUs (AMD EPYC).", "Of these, the runs added for the analysis of the shells (methods run: r²SCAN) used 5.3 vCPU-minutes.", "Of these, the runs added for the analysis of the Fermi level (methods run: r²SCAN) used 5.3 vCPU-minutes.", "A calculation may also rest on runs that weren't added for it."]}}